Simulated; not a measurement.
{"formula": "SrAl2O4", "space_group": "C2", "property": "Seebeck coefficient against doping and temperature", "of": {"carriers": "electrons"}, "method": {"name": "Boltzmann equation at a constant relaxation time, on r²SCAN's bands with spin–orbit coupling", "program": "The DFT code and BoltzTraP2 26.3.1", "known_error": "In our only tests with gaps over 1 eV in r²SCAN, on three oxides and TiCoSb, whose gaps reach 2.2 eV, it fell short of all 14 measured coefficients, typically by a third. Our checks add no k-points between the lines that a note describes, so a value can occasionally be off by several times what they show, above all where many bands cross near an edge, as in a supercell."}, "notes": ["Each mass is that of one parabolic band with as many electrons and the same conductivity or Seebeck coefficient.", "The values without an axis are for grains of all orientations side by side. In so low a symmetry the axes are the conductivity's principal ones, which are found anew at each doping and temperature.", "While one sign of carrier conducts, the coefficient depends on how the relaxation time changes with energy, and not on its length. The second set of values has scattering in proportion to the density of states, which in doped crystals missed measurements by more, nearly always falling short, and sometimes had the wrong sign.", "The highest power factor is sought among the dopings of 10¹⁷ to 10²¹ per cm³ that give the coefficient the carriers' own sign, and leave the Fermi level within 0.5 eV of the gap.", "Doping only moves the Fermi level in the static crystal's bands, which is crude at 10²¹ per cm³. Phonon drag and polarons are left out, and whether the crystal can be so doped or so heated isn't calculated.", "The remaining notes are on the crystal's structure and ground state.", "The gap in r²SCAN is typically 20 to 30% too narrow, by our tests."], "caution": "Some of these results are doubtful; see the notes after them.", "values": {"net_doping_per_cm3": [1e+18, 1e+19, 1e+20, 1e+21], "seebeck_coefficient_microvolt_per_K": {"300 K": [-387, -198, -61, null], "600 K": [-478, -282, -113, null], "900 K": [-531, -334, -153, null]}, "seebeck_coefficient_with_scattering_by_density_of_states_microvolt_per_K": {"300 K": [-343, -158, -39, null], "600 K": [-430, -237, -78, null], "900 K": [-482, -286, -111, null]}, "seebeck_coefficient_by_axis_microvolt_per_K": {"best conducting": {"300 K": [-388, -198, -61, null], "600 K": [-478, -283, -113, null], "900 K": [-531, -335, -153, null]}, "second": {"300 K": [-387, -198, -61, null], "600 K": [-478, -282, -113, null], "900 K": [-531, -334, -153, null]}, "third": {"300 K": [-387, -198, -61, null], "600 K": [-477, -282, -112, null], "900 K": [-530, -334, -153, null]}}, "conductivity_over_relaxation_time_1e18_per_ohm_m_s": {"300 K": [0.063, 0.63, 6.0, null], "600 K": [0.062, 0.61, 5.9, null], "900 K": [0.06, 0.6, 5.8, null]}, "conductivity_over_relaxation_time_by_axis_1e18_per_ohm_m_s": {"best conducting": {"300 K": [0.066, 0.66, 6.3, null], "600 K": [0.065, 0.64, 6.2, null], "900 K": [0.063, 0.63, 6.1, null]}, "second": {"300 K": [0.063, 0.63, 6.0, null], "600 K": [0.062, 0.61, 5.9, null], "900 K": [0.06, 0.6, 5.8, null]}, "third": {"300 K": [0.06, 0.6, 5.7, null], "600 K": [0.059, 0.59, 5.6, null], "900 K": [0.057, 0.57, 5.5, null]}}, "fermi_level_above_the_conduction_band_bottom_eV": {"300 K": [-0.05, 0.02, 0.17, null], "600 K": [-0.16, -0.03, 0.16, null], "900 K": [-0.29, -0.1, 0.13, null]}, "conductivity_mass_in_electron_masses": {"300 K": [0.45, 0.45, 0.47, null], "600 K": [0.46, 0.46, 0.47, null], "900 K": [0.47, 0.47, 0.48, null]}, "seebeck_mass_in_electron_masses": {"300 K": [0.44, 0.44, 0.45, null], "600 K": [0.44, 0.44, 0.45, null], "900 K": [0.45, 0.45, 0.45, null]}, "highest_power_factor_over_relaxation_time_1e10_W_per_m_K2_s": {"300 K": 2.8, "600 K": 7.6, "900 K": 14}, "doping_at_that_power_factor_per_cm3": {"300 K": 3e+19, "600 K": 7e+19, "900 K": 1e+20}, "seebeck_coefficient_at_that_power_factor_microvolt_per_K": {"300 K": -130, "600 K": -132, "900 K": -135}, "gap_of_these_bands_eV": 4.87}, "structure": {"cell": {"a": 8.974, "b": 5.069, "c": 8.502, "beta": 93.64}, "sites": [["Sr", "4c", 0.0126, 0, 0.2413], ["Al", "4c", 0.1659, 0.4799, 0.5529], ["Al", "4c", 0.1671, 0.5339, 0.9437], ["O", "2a", 0, 0.6722, 0], ["O", "2b", 0, 0.3044, 0.5], ["O", "4c", 0.1667, 0.6128, 0.7434], ["O", "4c", 0.1735, 0.1909, 0.9699], ["O", "4c", 0.1867, 0.7507, 0.4295]], "relaxed_in": "r²SCAN", "starting_structure": "a calculated one from the Materials Project"}, "ground_state": {"method": "r²SCAN", "program": "dft", "energy_above_hull_meV_per_atom": 15, "magnetic_order": "none"}, "notes_on_the_results": {"notes": ["The bands have a gap of 4.87 eV, against a gap of 4.87 eV without spin–orbit coupling.", "Within 0.3 eV of their bottom, the conduction bands have minima at Γ (one valley).", "The sums count the calculated bands' states within 1.2 eV of the band edges, with BoltzTraP2's limit on the Fermi function's argument (fd._FD_XMAX) set to 60. For the second set, our script finds the mean squared velocity at each energy in bins of 0.005 meV, on up to eight randomly shifted k-meshes.", "BoltzTraP2 interpolated the bands from 481 k-points that symmetry leaves distinct, and misses further points near the edges by about 1 meV. The crystal's lattice planes lie up to 8.5 Å apart, so each k-point near a band edge was put on a line of 12 across the zone, at right angles to those planes. As a check, the sums were repeated with lines of half as many, and with a Fourier series that is smoother from one line to the next, each time with other random shifts. That changes the given tables of Seebeck coefficients and conductivities by 3% or less, with a coefficient's size taken as at least 86 μV/K and at most 500.", "A null Seebeck coefficient at one doping is where the Fermi level would lie over 0.5 eV beyond the gap, which wasn't calculated.", "The remaining notes are on the crystal's structure and ground state.", "The crystal lies 15 meV per atom above another structure of this formula, a measured one (COD 2002284) in space group P2_1."]}, "run_times": {"this_property": ["r²SCAN+SOC single point with band energies, 3 runs (14 atoms, 48 k-points): from 21 s (bands at 26 k-points) to 52 s (bands at 70 k-points) on 16 vCPUs (Intel Xeon), summing to 1.7 min.", "r²SCAN+SOC single point with band energies, 2 runs (14 atoms, 48 k-points): 84 s (bands at 182 k-points) and 92 s (bands at 183 k-points) on 16 vCPUs (Intel Xeon).", "BoltzTraP2, band interpolation and Boltzmann transport, 3 runs (14 atoms, 24 bands): from 69 s (310 irreducible k-points) to 76 s (481 irreducible k-points) on 4 vCPUs (Intel Xeon), summing to 3.7 min.", "BoltzTraP2, band interpolation and search for valleys (14 atoms, 24 bands, 122 irreducible k-points): 6 s on 4 vCPUs (AMD EPYC).", "Together these used 89 vCPU-minutes."]}}